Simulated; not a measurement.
{"series": "A molecule breaks one of a surface atom's bonds (the etchant: HF; the proton's relay: H₂O; the surface: α-cristobalite SiO₂(101) with 4.9 F per nm²; the site: 1; the atom's end groups at first: F; the kind of bond: one to the solid; the earlier steps' gas: HF)", "what_changes": "the number of earlier steps on that atom", "about": "These values are gathered from the members' own records, and the series may have further members that aren't given here. A pair of members is compared in the methods that have both. The methods disagree on it if two put it in opposite orders, each by more than any stated margin, and it's otherwise too close to tell if one is within that margin. Signs are counted likewise. A percentage is null where the mean size is within the margin. Agreement between methods doesn't show that they're right.", "quantities": [{"quantity": "the adsorption energy, in eV", "methods_and_checks": ["Plane-wave PAW DFT on slabs in VASP 6.6.1, with no zero-point terms. A learned potential proposed the structures, r²SCAN+rVV10 converged them, and any other method is a single point on those. Where 17 saddles from the same search were set against experiments, mostly for small molecules on silicon and metals, r²SCAN+rVV10's energy from the gas was off by 0.38 eV on average (70% of their mean size), and too low in 16. Against seven measured activation energies of eliminations from silanes, halodisilanes and germanes in the gas, r²SCAN+rVV10 with zero-point terms was off by 0.18 eV on average (8%), and missed our mark on the changes between like reactions (0.28 eV off, or about 100% of their mean size). On those molecules ωB97M-V (7%) and CCSD(T) (5%) met our marks. The highest step of one atom's removal didn't predict the measured activation energies of eight whole etches of Si and SiO₂, and missed our mark. Three of those, all by halogens or their atoms, had a stage for which no path to a stable product was found, and the other five were off by 0.8 eV on average (about 80%). These checks, and any counts of repeated searches, are from calculations in our DFT code, another code. The quickest 26 of 28 steps that were searched afresh in both codes had the same sort of outcome, though in one a search found only a part of the path. Their r²SCAN+rVV10 barriers and other energies differed by a mean 0.018 eV (under 2%), and by at most 0.05 eV but for two reaction energies (0.13 and 0.28 eV), whose searches probably found different products. The other 2 weren't compared. RPBE has no dispersion term, so can put a state that dispersion binds, as it does a large adsorbed molecule, far too high. The methods' agreement is therefore also counted without it. A value “on a cluster” is a hybrid's on the slab, corrected to the named method on a cluster that is cut from it, and so isn't independent of that hybrid's."], "members": [{"member": "0, (*O)₃SiF, bond to *O (a back bond)", "r²SCAN+rVV10": -0.98, "CCSD(T) on a cluster": -0.74, "HSE06-D3(BJ)": -0.82, "rev-vdW-DF2": -0.84, "RPBE": -0.31, "ωB97M-V on a cluster": -0.79}, {"member": "2, (*O)SiF₃, bond to *O (a back bond)", "note": "Its own record lists a doubt. Its path starts with one bond already parted, for which no saddle was located.", "r²SCAN+rVV10": -1.24, "CCSD(T) on a cluster": -0.93, "HSE06-D3(BJ)": -1.02, "rev-vdW-DF2": -1.06, "RPBE": -0.27, "ωB97M-V on a cluster": -0.98}], "agreement": {"margin": 0.03, "all methods but CCSD(T) on a cluster and RPBE and ωB97M-V on a cluster": {"on_each_member's_sign": {"agree": 2, "disagree": 0}, "on_each_pair's_order": {"agree": 1, "disagree": 0}}, "all methods": {"on_each_member's_sign": {"agree": 2, "disagree": 0}, "on_each_pair's_order": {"agree": 0, "disagree": 1}}, "HSE06-D3(BJ) against r²SCAN+rVV10": {"on_each_member's_sign": {"agree": 2, "disagree": 0}, "on_each_pair's_order": {"agree": 1, "disagree": 0}, "mean_difference": 0.19, "mean_absolute_difference_as_percent_of_the_mean_size": 17.1, "mean_absolute_difference_in_changes_between_members_as_percent_of_their_mean_size": 23.1}, "rev-vdW-DF2 against r²SCAN+rVV10": {"on_each_member's_sign": {"agree": 2, "disagree": 0}, "on_each_pair's_order": {"agree": 1, "disagree": 0}, "mean_difference": 0.16, "mean_absolute_difference_as_percent_of_the_mean_size": 14.4, "mean_absolute_difference_in_changes_between_members_as_percent_of_their_mean_size": 15.4}, "CCSD(T) on a cluster against r²SCAN+rVV10": {"on_each_member's_sign": {"agree": 2, "disagree": 0}, "on_each_pair's_order": {"agree": 1, "disagree": 0}, "mean_difference": 0.275, "mean_absolute_difference_as_percent_of_the_mean_size": 24.8, "mean_absolute_difference_in_changes_between_members_as_percent_of_their_mean_size": 26.9}, "RPBE against r²SCAN+rVV10": {"on_each_member's_sign": {"agree": 2, "disagree": 0}, "on_each_pair's_order": {"agree": 0, "disagree": 1}, "mean_difference": 0.82, "mean_absolute_difference_as_percent_of_the_mean_size": 73.9, "mean_absolute_difference_in_changes_between_members_as_percent_of_their_mean_size": 115.4}, "ωB97M-V on a cluster against r²SCAN+rVV10": {"on_each_member's_sign": {"agree": 2, "disagree": 0}, "on_each_pair's_order": {"agree": 1, "disagree": 0}, "mean_difference": 0.225, "mean_absolute_difference_as_percent_of_the_mean_size": 20.3, "mean_absolute_difference_in_changes_between_members_as_percent_of_their_mean_size": 26.9}}}, {"quantity": "the reaction energy, in eV", "methods_and_checks": ["Plane-wave PAW DFT on slabs in VASP 6.6.1, with no zero-point terms. A learned potential proposed the structures, r²SCAN+rVV10 converged them, and any other method is a single point on those. Where 17 saddles from the same search were set against experiments, mostly for small molecules on silicon and metals, r²SCAN+rVV10's energy from the gas was off by 0.38 eV on average (70% of their mean size), and too low in 16. Against seven measured activation energies of eliminations from silanes, halodisilanes and germanes in the gas, r²SCAN+rVV10 with zero-point terms was off by 0.18 eV on average (8%), and missed our mark on the changes between like reactions (0.28 eV off, or about 100% of their mean size). On those molecules ωB97M-V (7%) and CCSD(T) (5%) met our marks. The highest step of one atom's removal didn't predict the measured activation energies of eight whole etches of Si and SiO₂, and missed our mark. Three of those, all by halogens or their atoms, had a stage for which no path to a stable product was found, and the other five were off by 0.8 eV on average (about 80%). These checks, and any counts of repeated searches, are from calculations in our DFT code, another code. The quickest 26 of 28 steps that were searched afresh in both codes had the same sort of outcome, though in one a search found only a part of the path. Their r²SCAN+rVV10 barriers and other energies differed by a mean 0.018 eV (under 2%), and by at most 0.05 eV but for two reaction energies (0.13 and 0.28 eV), whose searches probably found different products. The other 2 weren't compared. RPBE has no dispersion term, so can put a state that dispersion binds, as it does a large adsorbed molecule, far too high. The methods' agreement is therefore also counted without it. A value “on a cluster” is a hybrid's on the slab, corrected to the named method on a cluster that is cut from it, and so isn't independent of that hybrid's."], "members": [{"member": "0, (*O)₃SiF, bond to *O (a back bond)", "note": "It's to the lowest product found, which is at another bond or site than the path. The path's own is +0.03 eV in r²SCAN+rVV10.", "r²SCAN+rVV10": -0.4, "HSE06-D3(BJ)": -0.25, "rev-vdW-DF2": -0.3, "RPBE": -0.03}, {"member": "2, (*O)SiF₃, bond to *O (a back bond)", "note": "Its own record lists a doubt.", "r²SCAN+rVV10": -0.13, "CCSD(T) on a cluster": -0.11, "HSE06-D3(BJ)": -0.1, "rev-vdW-DF2": -0.17, "RPBE": -0.53, "ωB97M-V on a cluster": -0.12}], "agreement": {"margin": 0.03, "all methods but RPBE and CCSD(T) on a cluster and ωB97M-V on a cluster": {"on_each_member's_sign": {"agree": 2, "disagree": 0}, "on_each_pair's_order": {"agree": 1, "disagree": 0}}, "all methods": {"on_each_member's_sign": {"agree": 1, "disagree": 0, "too_close_to_tell": 1}, "on_each_pair's_order": {"agree": 0, "disagree": 1}}, "HSE06-D3(BJ) against r²SCAN+rVV10": {"on_each_member's_sign": {"agree": 2, "disagree": 0}, "on_each_pair's_order": {"agree": 1, "disagree": 0}, "mean_difference": 0.09, "mean_absolute_difference_as_percent_of_the_mean_size": 34.0, "mean_absolute_difference_in_changes_between_members_as_percent_of_their_mean_size": 44.4}, "rev-vdW-DF2 against r²SCAN+rVV10": {"on_each_member's_sign": {"agree": 2, "disagree": 0}, "on_each_pair's_order": {"agree": 1, "disagree": 0}, "mean_difference": 0.03, "mean_absolute_difference_as_percent_of_the_mean_size": 26.4, "mean_absolute_difference_in_changes_between_members_as_percent_of_their_mean_size": 51.9}, "RPBE against r²SCAN+rVV10": {"on_each_member's_sign": {"agree": 1, "disagree": 0, "too_close_to_tell": 1}, "on_each_pair's_order": {"agree": 0, "disagree": 1}, "mean_difference": -0.015, "mean_absolute_difference_as_percent_of_the_mean_size": 145.3, "mean_absolute_difference_in_changes_between_members_as_percent_of_their_mean_size": 285.2}}}]}